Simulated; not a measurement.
{"layers_of": "cod", "formula": "C8H12", "series": "Only the coverage changes.", "abbreviations": {"cod": "1,5-cyclooctadiene, C8H12"}, "face": "θ-CuAl₂(101)", "about": "Part of a network of reactions for the thermal atomic layer deposition of CuAl2 on itself. The slab was cut from the crystal at rev-vdW-DF2's lattice (a = 6.044, c = 4.870 Å), and is 6.3 Å thick, with its lowest 42% of atoms held and Al and Cu outermost. In rev-vdW-DF2 its surface energy is 20% above that of the lowest face that was tried, (001), at chemical potentials midway between those of the film's equilibria with its two neighbouring solids. In rev-vdW-DF2's tests of this slab with Cl, CO and an adatom, a finer k-mesh than the energies' moved an energy of adsorption by up to 0.03 eV (2.5%), a wider cell (where the site was the same) by 0.01 eV (1.1%), and more held layers by 0.11 eV (10.4%), where the percentages are of those energies' mean size. By rev-vdW-DF2's static energies this ending would take up more Al even at the film's Al-poor limit, so a lone fragment here binds to a face that would probably be partly covered. The film is taken to be this form of the crystal, though it may grow in another, or be amorphous.", "method": "Plane-wave PAW DFT in our DFT code. rev-vdW-DF2 made the structures and vibrations, from starts that learned potentials proposed, and r²SCAN+rVV10, optB88-vdW and RPBE are single points on those structures. optB88-vdW is close kin to rev-vdW-DF2, so their agreement shows little. RPBE has no dispersion, so it binds large fragments too weakly, to the slab and to each other. A star marks what is adsorbed. Energies are electronic, with no zero-point energy unless they say so. PET-MAD ran with D3 dispersion. The slab is Al48Cu24, with its lowest 30 atoms held, in a cell of 1.41 nm² by 25 Å, with a dipole correction. Its k-mesh is 2×2 shifted for structures and 3×3 shifted for energies, which are extrapolated from a Gaussian smearing of 0.2 eV. Each energy had a search for lower electronic states. rev-vdW-DF2's also tested for a magnet, and the other methods have spin only where it found one. Each layer is the lowest that was found with every copy whole and touching the slab, and with no atom of the slab over about 1.8 Å from its site. It has to repeat with the cell, so an order that doesn't fit is missed. Copies may not come within bonding distance, of about 1.25 single bonds, except by metal, Si or B atoms, or as bare P. Nothing here tests a layer against breaking up, or against a compound of the film. The cell holds only a few copies, and some counts can't pack evenly in it. So where the binding jumps, and by how much, depends on the cell as well as on the ligand. ", "known_errors": ["Against 9 binding energies of H, O and small molecules on Ru, Rh and Ir, derived from measurements, the mean absolute error was 0.33 eV (29% of the mean size) in rev-vdW-DF2, 0.49 (43%) in r²SCAN+rVV10, 0.33 (29%) in optB88-vdW and 0.29 (25%) in RPBE. In rev-vdW-DF2, all of them were too strong. RPBE's error is mostly that of NH₃ and two alkanes, which it binds too weakly or not at all. In rev-vdW-DF2, 7 differences between them of over 0.2 eV (0.61 on average) were 25% off, and 100% had the right sign. So rev-vdW-DF2 missed our pass mark (0.2 eV and 25%, with differences under 50% off and 85% right in sign). Trends between faces are barely tested. No measured case had a halogen, a precursor or a large ligand, or was on Mo or a compound.", "Against the 7 densest layers seen in vacuum on Ru and Rh, the mean absolute error was 0.10 of a layer (17% of the mean size) in rev-vdW-DF2, 0.14 (23%) in r²SCAN+rVV10, 0.10 (17%) in optB88-vdW and 0.08 (14%) in RPBE. Ours end where one more molecule binds by under 30 kT, partly at assumed temperatures, and Cl's and Br's were 56% and 31% too dense in rev-vdW-DF2, though slow sticking may limit the measured ones. Against 2 measured falls of binding with coverage on Ru, the mean absolute error was 0.18 eV (41% of the mean size) in rev-vdW-DF2, 0.15 (34%) in r²SCAN+rVV10, 0.18 (40%) in optB88-vdW and 0.07 (16%) in RPBE. So rev-vdW-DF2 met our pass mark (20% in the layers, and 0.2 eV and 50% in the falls). No measured case was of a large ligand, or on Mo or a compound.", "For 42 random fragments and faces, a search twice as long from another seed differed by 0.010 eV a copy on average over 216 counts (4% of their mean change with coverage), and 0.24 at worst, where no atom of the slab had moved by over 0.8 Å. Where one had, it was 0.037 eV a copy on average over 69 counts (11% of their mean change with coverage), and 0.23 at worst.", "In 54 random cases with no spin in the narrower cells, VASP's r²SCAN+rVV10 gave the changes in a copy's mean energy with coverage within 0.011 eV of this program's on average (2.4% of their mean size), and 0.05 eV at worst."], "search": "At each count the learned potential PET-MAD began 48 to 96 relaxations, of ordered and random arrangements and of changes to the lowest. Another learned potential also ranked the lowest, with short anneals. DFT relaxed up to 5 of each count, and a lower one may exist.", "reaction": "cod(g) → cod*", "how_to_read": "A further copy's energy is the mean for those added since the row before. Structures have z from the clean slab's highest atom, and leave out H. Distances between copies leave out H.", "clean_face_in_rev-vdW-DF2": {"sides_Å": [[12.09, 0.0], [-3.02, 11.64]], "repeats_of_its_smallest_cell": 6, "work_function_eV": 4.6, "highest_atoms_Å": "Cu -0.02 5.92 -2.20; Cu 6.03 5.92 -2.20; Cu 3.01 2.04 -2.20; Cu 9.05 2.04 -2.20; Cu 9.05 9.81 -2.20; Cu 3.01 9.81 -2.20; Al 10.03 4.37 -1.84; Al 3.99 4.37 -1.84; Al 0.96 0.49 -1.84; Al 7.01 0.49 -1.84; Al 7.01 8.26 -1.84; Al 0.96 8.26 -1.84; Al 2.02 5.88 -0.70; Al 8.06 5.88 -0.70; Al 5.04 2.00 -0.70; Al 11.09 1.99 -0.70; Al -1.00 9.76 -0.70; Al 5.04 9.76 -0.70; Cu 0.02 4.31 -0.32; Cu 6.06 4.31 -0.31; Cu 3.04 0.43 -0.31; Cu 9.08 0.42 -0.32; Cu 9.08 8.19 -0.32; Cu 3.04 8.19 -0.32; Al 4.68 6.40 0.00; Al -1.36 6.40 0.00; Al 7.71 2.52 0.00; Al 1.66 2.52 0.00; Al 1.66 10.29 0.00; Al 7.71 10.28 0.00"}, "layers": [{"copies": 1, "per_nm²": 0.7, "each_further_copy_eV": {"rev-vdW-DF2": -0.58, "r²SCAN+rVV10": -0.77, "optB88-vdW": -0.62, "RPBE": 0.44, "range": "1.21 eV, 201% of their mean size (0.19 eV without RPBE)", "signs": "differ, but only by RPBE's"}, "in_rev-vdW-DF2": {"copies_by_their_bonds": {"C to 1 Al; C to 1 Cu": 1}, "bonds_to_the_slab_Å": {"C–Al": "2.08", "C–Cu": "2.09"}, "mean_bader_charge_e": -0.65, "work_function_eV": 4.29, "largest_move_of_a_slab_atom_Å": 0.16, "structure_Å": "C 6.08 4.67 1.84; C 5.26 5.90 1.80; C 4.00 5.92 2.69; C 4.32 5.63 4.18; C 5.44 6.50 4.67; C 6.74 6.16 4.60; C 7.28 4.85 4.10; C 7.42 4.74 2.56"}}, {"copies": 2, "per_nm²": 1.4, "each_further_copy_eV": {"rev-vdW-DF2": -0.66, "r²SCAN+rVV10": -0.74, "optB88-vdW": -0.81, "RPBE": 0.75, "range": "1.56 eV, 211% of their mean size (0.15 eV without RPBE)", "signs": "differ, but only by RPBE's"}, "mean_of_all_copies_eV": {"rev-vdW-DF2": -0.62, "r²SCAN+rVV10": -0.75, "optB88-vdW": -0.71, "RPBE": 0.59}, "in_rev-vdW-DF2": {"copies_by_their_bonds": {"C to 1 Al; C to 1 Cu": 1, "C to 1 Al (×2)": 1}, "bonds_to_the_slab_Å": {"C–Al": "2.02 to 2.09", "C–Cu": "2.10"}, "to_the_nearest_other_copy_Å": "3.74", "mean_bader_charge_e": -0.99, "work_function_eV": 4.31, "largest_move_of_a_slab_atom_Å": 0.4, "structure_Å": "C 5.86 4.69 1.79; C 4.97 5.89 1.84; C 3.68 5.73 2.65; C 3.94 5.31 4.13; C 4.98 6.18 4.77; C 6.30 5.94 4.73; C 6.95 4.73 4.12; C 7.16 4.79 2.58; C 2.79 10.39 1.68; C 4.02 9.49 1.55; C 5.13 9.62 2.63; C 5.39 11.04 3.14; C 4.39 11.71 4.06; C 3.21 11.29 4.53; C 2.48 10.01 4.22; C 1.82 10.03 2.81"}}, {"copies": 3, "per_nm²": 2.1, "each_further_copy_eV": {"rev-vdW-DF2": -0.78, "r²SCAN+rVV10": -0.95, "optB88-vdW": -0.87, "RPBE": 0.44, "range": "1.39 eV, 183% of their mean size (0.17 eV without RPBE)", "signs": "differ, but only by RPBE's"}, "mean_of_all_copies_eV": {"rev-vdW-DF2": -0.67, "r²SCAN+rVV10": -0.82, "optB88-vdW": -0.76, "RPBE": 0.54}, "in_rev-vdW-DF2": {"copies_by_their_bonds": {"C to 1 Al; C to 1 Cu": 3}, "bonds_to_the_slab_Å": {"C–Al": "2.05", "C–Cu": "2.10"}, "to_the_nearest_other_copy_Å": "3.87", "mean_bader_charge_e": -0.74, "work_function_eV": 4.19, "largest_move_of_a_slab_atom_Å": 0.15, "structure_Å": "C 2.32 2.25 1.84; C 3.02 0.93 1.82; C 4.38 0.84 2.52; C 4.36 1.36 3.98; C 3.28 0.74 4.80; C 2.04 1.24 4.92; C 1.56 2.53 4.31; C 1.15 2.43 2.82; C 8.36 10.01 1.84; C 9.06 8.69 1.82; C 10.42 8.61 2.52; C 10.41 9.13 3.98; C 9.32 8.50 4.80; C 8.08 9.01 4.92; C 7.61 10.30 4.31; C 7.19 10.19 2.82; C 5.34 6.13 1.84; C 6.05 4.81 1.82; C 7.40 4.73 2.51; C 7.39 5.25 3.98; C 6.31 4.62 4.80; C 5.07 5.12 4.92; C 4.59 6.41 4.31; C 4.17 6.30 2.82"}}, {"copies": 4, "per_nm²": 2.8, "each_further_copy_eV": {"rev-vdW-DF2": -0.62, "r²SCAN+rVV10": -0.51, "optB88-vdW": -0.93, "RPBE": 1.32, "range": "2.25 eV, 266% of their mean size (0.42 eV without RPBE)", "signs": "differ, but only by RPBE's"}, "mean_of_all_copies_eV": {"rev-vdW-DF2": -0.66, "r²SCAN+rVV10": -0.74, "optB88-vdW": -0.8, "RPBE": 0.74}, "in_rev-vdW-DF2": {"copies_by_their_bonds": {"C to 1 Al (×2)": 2, "C to 1 Al; C to 1 Cu": 2}, "bonds_to_the_slab_Å": {"C–Al": "2.00 to 2.07", "C–Cu": "2.09 to 2.11"}, "to_the_nearest_other_copy_Å": "3.59 to 3.70", "mean_bader_charge_e": -1.01, "work_function_eV": 4.3, "largest_move_of_a_slab_atom_Å": 0.5, "structure_Å": "C 1.91 5.22 1.70; C 1.99 3.69 1.87; C 3.19 3.22 2.70; C 3.35 3.93 4.07; C 2.10 3.88 4.89; C 1.14 4.81 4.86; C 1.19 6.09 4.07; C 0.86 5.94 2.56; C 5.75 6.37 1.82; C 7.27 6.47 1.66; C 8.11 5.84 2.80; C 8.91 6.87 3.61; C 8.18 8.02 4.23; C 6.88 8.20 4.49; C 5.70 7.28 4.25; C 5.13 7.36 2.81; C 8.95 0.84 1.82; C 8.24 2.16 1.82; C 7.03 2.30 2.75; C 7.34 1.99 4.24; C 8.56 2.71 4.73; C 9.81 2.23 4.62; C 10.17 0.87 4.10; C 10.29 0.78 2.55; C 1.25 10.19 1.80; C 0.34 11.42 1.73; C -1.02 11.28 2.41; C -0.93 10.76 3.87; C 0.02 11.55 4.71; C 1.33 11.28 4.86; C 2.04 10.09 4.27; C 2.42 10.22 2.78"}}, {"copies": 5, "per_nm²": 3.6, "each_further_copy_eV": {"rev-vdW-DF2": 0.53, "r²SCAN+rVV10": 0.09, "optB88-vdW": 0.41, "RPBE": 3.79, "range": "3.70 eV, 307% of their mean size (0.44 eV without RPBE)", "signs": "agree"}, "mean_of_all_copies_eV": {"rev-vdW-DF2": -0.42, "r²SCAN+rVV10": -0.58, "optB88-vdW": -0.56, "RPBE": 1.35}, "in_rev-vdW-DF2": {"copies_by_their_bonds": {"C to 1 Al; C to 1 Cu": 2, "C to 1 Al (×2)": 2, "C to 1 Al and 1 Cu; C to 1 Cu": 1}, "bonds_to_the_slab_Å": {"C–Al": "2.02 to 2.23", "C–Cu": "2.03 to 2.21"}, "to_the_nearest_other_copy_Å": "3.28 to 3.35", "mean_bader_charge_e": -0.94, "work_function_eV": 4.06, "largest_move_of_a_slab_atom_Å": 0.65, "structure_Å": "C 7.53 9.75 1.78; C 8.79 8.94 1.77; C 9.92 9.68 2.45; C 9.50 10.26 3.83; C 8.90 9.27 4.78; C 7.61 8.89 4.84; C 6.42 9.38 4.06; C 6.35 9.15 2.53; C 10.56 1.91 1.59; C 9.13 2.45 1.79; C 8.30 1.51 2.66; C 8.92 1.26 4.07; C 9.27 2.50 4.81; C 10.46 3.10 4.70; C 11.64 2.55 3.93; C 11.63 2.65 2.39; C 3.95 0.45 1.76; C 4.51 -0.97 1.91; C 5.85 -1.10 2.64; C 5.89 -0.57 4.10; C 4.75 -0.99 4.97; C 3.59 -0.32 5.02; C 3.33 0.97 4.28; C 2.92 0.92 2.79; C 6.58 4.52 1.72; C 5.23 5.09 1.60; C 4.17 4.23 2.27; C 4.47 4.11 3.79; C 4.88 5.40 4.43; C 6.12 5.91 4.47; C 7.39 5.32 3.94; C 7.59 5.41 2.40; C -0.21 6.71 1.85; C 1.20 6.12 1.87; C 2.24 7.01 2.55; C 1.97 7.47 4.00; C 1.54 6.39 4.94; C 0.25 6.06 5.11; C -0.88 6.75 4.42; C -1.18 6.31 2.96"}}, {"copies": 6, "per_nm²": 4.3, "each_further_copy_eV": {"rev-vdW-DF2": 2.82, "r²SCAN+rVV10": 2.29, "optB88-vdW": 2.65, "RPBE": 6.54, "range": "4.25 eV, 119% of their mean size (0.53 eV without RPBE)", "signs": "agree"}, "mean_of_all_copies_eV": {"rev-vdW-DF2": 0.12, "r²SCAN+rVV10": -0.1, "optB88-vdW": -0.03, "RPBE": 2.21}, "in_rev-vdW-DF2": {"copies_by_their_bonds": {"C to 1 Al (×2)": 3, "C to 1 Al; C to 1 Cu": 2, "C to 1 Al and 1 Cu; C to 1 Cu": 1}, "bonds_to_the_slab_Å": {"C–Al": "2.02 to 2.15", "C–Cu": "2.03 to 2.33"}, "to_the_nearest_other_copy_Å": "2.89 to 3.11", "mean_bader_charge_e": -1.01, "work_function_eV": 4.08, "largest_move_of_a_slab_atom_Å": 0.8, "structure_Å": "C 8.39 2.59 1.72; C 9.25 1.35 1.64; C 10.64 1.62 2.14; C 10.79 2.03 3.64; C 9.95 1.41 4.71; C 8.75 1.89 5.06; C 8.08 3.02 4.34; C 7.49 2.67 2.94; C 2.68 1.84 1.55; C 3.62 0.71 1.74; C 4.95 1.07 2.34; C 4.92 1.36 3.89; C 3.88 0.68 4.73; C 2.62 1.10 4.80; C 2.09 2.25 4.01; C 1.58 1.89 2.60; C 2.65 9.38 1.62; C 4.07 9.94 1.50; C 4.94 9.68 2.73; C 4.74 10.68 3.89; C 4.16 10.22 5.19; C 3.15 9.36 5.32; C 2.46 8.67 4.18; C 1.96 9.54 2.99; C 6.72 6.00 1.81; C 5.18 5.98 1.83; C 4.56 4.87 2.66; C 4.81 4.86 4.19; C 4.79 6.17 4.91; C 5.87 6.96 4.96; C 7.16 6.61 4.29; C 7.22 7.04 2.79; C -0.96 5.90 1.78; C 0.06 4.83 1.61; C 1.41 5.16 2.18; C 1.39 5.83 3.57; C 0.83 5.07 4.72; C -0.47 5.05 5.05; C -1.53 5.88 4.37; C -1.94 5.58 2.90; C -3.48 10.00 1.81; C -1.96 9.88 1.79; C -1.44 8.93 2.89; C -0.99 9.49 4.26; C -1.88 9.83 5.42; C -3.21 9.92 5.49; C -4.10 9.63 4.33; C -3.96 10.60 3.14"}}, {"copies": 7, "per_nm²": 5.0, "mean_of_all_copies_eV": {"rev-vdW-DF2": 1.78, "r²SCAN+rVV10": 1.56, "optB88-vdW": 1.7, "RPBE": 4.21}, "in_rev-vdW-DF2": {"copies_by_their_bonds": {"C to 1 Al; C to 1 Cu": 4, "C to 1 Cu (×2)": 1, "C to 1 Al; C to 1 Al and 1 Cu": 1, "C to 1 Al (×2)": 1}, "bonds_to_the_slab_Å": {"C–Al": "2.00 to 2.33", "C–Cu": "2.03 to 2.20"}, "to_the_nearest_other_copy_Å": "2.73 to 2.86", "mean_bader_charge_e": -0.82, "work_function_eV": 4.01, "largest_move_of_a_slab_atom_Å": 1.53, "structure_Å": "C 3.22 8.74 1.78; C 2.35 9.95 1.80; C 1.43 10.05 3.01; C 1.69 9.55 4.46; C 2.69 10.24 5.30; C 3.98 9.95 5.10; C 4.37 8.85 4.16; C 4.46 8.98 2.60; C 12.36 2.32 1.93; C 11.75 3.61 1.55; C 10.40 3.88 2.09; C 10.10 3.38 3.52; C 10.50 3.90 4.86; C 11.58 3.41 5.46; C 12.64 2.59 4.82; C 12.57 1.88 3.42; C 4.05 1.02 1.52; C 2.70 0.66 1.66; C 1.92 -0.45 2.26; C 1.97 -0.56 3.82; C 2.83 0.28 4.73; C 3.58 1.39 4.63; C 3.73 2.46 3.59; C 4.32 2.35 2.15; C 8.13 9.48 2.12; C 8.77 8.18 1.71; C 9.92 7.82 2.62; C 9.85 8.21 4.13; C 9.01 7.54 5.17; C 7.92 8.18 5.58; C 7.53 9.44 4.87; C 7.20 9.28 3.34; C 5.66 6.09 1.65; C 6.47 4.86 1.45; C 7.87 4.97 1.94; C 8.06 5.48 3.37; C 7.43 4.69 4.46; C 6.21 5.00 4.90; C 5.51 6.18 4.34; C 4.87 6.02 2.93; C 8.44 0.60 1.66; C 7.40 1.57 2.18; C 6.63 0.92 3.34; C 6.59 1.64 4.68; C 7.84 1.75 5.48; C 9.06 1.29 5.18; C 9.47 0.36 4.06; C 9.65 0.60 2.53; C 0.49 6.63 1.78; C 1.77 5.80 1.70; C 2.09 4.89 2.92; C 2.54 5.43 4.33; C 1.70 5.71 5.55; C 0.43 6.12 5.49; C -0.19 6.14 4.14; C 0.45 7.15 3.20"}}], "denser_layers": "The search stopped once further copies bound over 3.5 eV more weakly than a lone one on PET-MAD. Beyond 5 in the cell further copies are unbound against cod(g) in every method, so those rows are forced packings. A real layer may saturate well before that, or take up more by rebuilding the face further.", "lower_structures": ["In rev-vdW-DF2, with 6 in the cell, a start in which one of the slab's atoms left its site ended 0.82 eV a cell lower, so that layer is at best metastable."], "whether_the_methods_agree_on_further_copies": {"margin_eV": 0.05, "on_each_member's_sign": {"agree": 2, "disagree": 4}, "on_each_pair's_order": {"agree": 10, "disagree": 4, "too_close_to_tell": 1}}, "doubts": ["Some of these results are doubtful; see the notes after them."], "notes_on_the_results": {"doubts": ["With 7 in the cell, atoms of the slab move by up to 1.5 Å, which the listed structures don't show. So those energies include a lifting of atoms or a rebuilding of the face, which wasn't searched for itself. They can lie several eV a cell above the lowest, so no further copy's energy is listed between such a row and the next."]}, "run_times": ["a search for a fragment's layers with the learned potential PET-MAD (232 atoms): 6,734 s on 16 vCPUs (AMD EPYC).", "anneals by molecular dynamics, and relaxations with a learned potential, and not DFT, 7 runs (92 to 212 atoms): 110 to 135 s each on one shared H100.", "relaxations with a learned potential, and not DFT, 7 runs (92 to 212 atoms): 2 to 5 s each on one shared H100.", "rev-vdW-DF2 relaxation of a slab in our DFT code, 31 runs (72 to 212 atoms): 53 to 907 s each on 16 vCPUs (AMD EPYC, Intel Xeon).", "rev-vdW-DF2 single point on a slab in our DFT code, with a search for lower electronic states, 8 runs (72 to 192 atoms): 18 to 1,077 s each on 16 vCPUs (AMD EPYC, Intel Xeon).", "r²SCAN+rVV10 single point on a slab in our DFT code, with a search for lower electronic states, 7 runs (72 to 192 atoms): 172 to 480 s each on 16 vCPUs (AMD EPYC, Intel Xeon).", "optB88-vdW single point on a slab in our DFT code, with a search for lower electronic states, 7 runs (72 to 192 atoms): 32 to 219 s each on 16 vCPUs (AMD EPYC, Intel Xeon).", "RPBE single point on a slab in our DFT code, with a search for lower electronic states, 7 runs (72 to 192 atoms): 27 to 123 s each on 16 vCPUs (AMD EPYC, Intel Xeon).", "rev-vdW-DF2 single point on a slab in our DFT code, with a search for lower electronic states (212 atoms): 315 s on 32 vCPUs (Intel Xeon).", "r²SCAN+rVV10 single point on a slab in our DFT code, with a search for lower electronic states (212 atoms): 160 s on 32 vCPUs (Intel Xeon).", "optB88-vdW single point on a slab in our DFT code, with a search for lower electronic states (212 atoms): 40 s on 32 vCPUs (AMD EPYC).", "RPBE single point on a slab in our DFT code, with a search for lower electronic states (212 atoms): 41 s on 32 vCPUs (Intel Xeon)."]}